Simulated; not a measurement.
{"formula": "Sc2AgGa2", "space_group": "P4/mbm", "property": "plasma frequency and Fermi velocity", "method": {"name": "r²SCAN", "program": "The DFT code and BoltzTraP2 26.3.1", "known_error": "In our tests on 28 metals, its plasma frequencies missed the measured ones by 13% in the median and were mostly too high, most of all in the magnets Fe and FeSn, at 1.7 and 2.6 times the measured."}, "notes": ["BoltzTraP2 interpolated the bands from 288 irreducible k-points. The sums over the Fermi surface are at 300 K, without spin–orbit coupling. The plasma frequency is Drude's, unscreened. All electrons are taken to have one mean free path λ, which isn't calculated. Correlations that make electrons heavier are left out."], "structure": {"cell": {"a": 6.753, "c": 4.134}, "sites": [["Sc", "4g", 0.1676, 0.6676, 0], ["Ag", "2b", 0, 0, 0.5], ["Ga", "4h", 0.3669, 0.8669, 0.5]], "relaxed_in": "r²SCAN", "starting_structure": "a calculated one from the Open Quantum Materials Database"}, "values": {"plasma_frequency_eV": 3.62, "rms_fermi_velocity_1e5_m_per_s": 3.96, "resistivity_times_mean_free_path_1e-16_ohm_m2": 15.7, "lowest_plasma_frequency_eV": 3.45, "highest_plasma_frequency_eV": 3.95, "resistivity_times_mean_free_path_along_best_axis_1e-16_ohm_m2": 12.5, "resistivity_times_mean_free_path_along_worst_axis_1e-16_ohm_m2": 18.0}, "ground_state": {"method": "r²SCAN", "program": "dft", "energy_above_hull_meV_per_atom": 0, "magnetic_order": "none"}, "notes_on_the_results": {"notes": ["The plasma frequency is 3.45 eV in the ab plane and 3.95 along c, with a root mean square of 3.62. On their own k-mesh, these sums have 0.60 states per eV and atom at the Fermi level.", "The resistivity times λ is 18.0 × 10⁻¹⁶ Ω m² in the ab plane and 12.5 along c, with a harmonic mean of 15.7."]}, "run_times": {"this_property": ["r²SCAN single point with band energies (10 atoms, 224 k-points, bands at 54 k-points): 15 s on 4 vCPUs (AMD EPYC).", "r²SCAN single point with band energies, 4 runs (10 atoms, 224 k-points): from 9 s (bands at 120 k-points) to 15 s (bands at 320 k-points) on 16 vCPUs (AMD EPYC), summing to 52 s.", "BoltzTraP2, band interpolation and Boltzmann transport, 3 runs (10 atoms): from 3 s (7 bands, 54 irreducible k-points) to 5 s (8 bands, 288 irreducible k-points) on 4 vCPUs (AMD EPYC), summing to 12 s.", "Together these used 16 vCPU-minutes."]}}